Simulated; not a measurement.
{"formula": "Ge4SeS3", "space_group": "P-1", "property": "a dopant's or impurity's charge states, levels and formation energy", "of": {"defect": "Gd on Ge's site", "site": ["Ge", "2i", 0.3783, 0.2491, 0.8775]}, "series": ["Guests on Ge's site in Ge4SeS3 (P-1)", "Gd on Ge's site in different crystals"], "results": {"r²SCAN+rVV10": {"method": {"name": "r²SCAN+rVV10 supercell at one k-point, searched from several starting structures in PBEsol, corrected for its size, and set against HSE06's band edges, with the energies of the states that are stable or nearly so from a larger supercell of 144 atoms at four k-points, with the 4f electrons of Gd held in the core, as many as Gd³⁺ has", "program": "VASP 6.6.1 for the supercells and the alignment of the band edges, and our DFT code for the host's permittivities, gap in HSE06 and competing phases, with our own scripts for the search, the relaxations and the size correction", "known_error": "As it's run here, 16 levels of single donors were 0.12 eV from measured ones on average, or 39% of their mean depth. It gave no value for 4 more, which may be the harder ones. The tests of the method as it's run here weren't blind: the calculation, and our rules for which values count, were refined after results on those cases had been seen, though nothing was fitted to them. With earlier builds and no larger supercell, a blind test missed our pass mark on 20 donors, whose depths were 0.15 eV from measured ones on average (75% of the mean depth). Any level at which the 4f shell of Gd gains or loses an electron is missing, and so is any charge that needs one. Formation energies were checked only for 8 interstitial 3d metals in Si, and were 0.43 eV (16%) from measured ones on average, and mostly too low.", "formation_energies": "They are VASP's, all raised by 0.04 eV, which is our DFT code's difference from it on single points at a charge of +1, each with its own elements. That is because VASP's PAW files here are lighter."}, "values": {"host_band_gap_in_HSE06_eV": 1.62, "stable_charges": [1, 0], "further_charges_may_be_stable": true, "transition_levels": [{"charges": "+1/0", "rests_on": "a hydrogen-like model with r²SCAN's band mass", "above_valence_band_eV": 1.59, "below_conduction_band_eV": 0.03, "kind": "shallow donor"}], "formation_energy_with_fermi_level_at_valence_band_top_eV": {"+1": -4.81, "0": -3.22}, "formation_energy_with_fermi_level_in_mid_gap_eV": -4.0, "growth_for_these_energies": {"chemical_potentials_from_elements_at_0_K_eV": {"Gd": 0.0, "Ge": 0.0}}}, "bader_charges": {"method": "Bader's partition of r²SCAN+rVV10's density in our DFT code, on VASP's structures and spins, in units of e. They are usually much smaller than formal charges.", "by_the_cell's_charge": {"+1": {"guest": 1.91, "atom_that_it_replaces": 0.86, "nearest_neighbours": [{"element": "Ge", "count": 2, "mean_charge": 0.73, "in_the_perfect_crystal": 0.83}, {"element": "S", "count": 6, "mean_charge": -0.94, "in_the_perfect_crystal": -0.86}]}}}, "second_code": {"method": "Our DFT code repeated the stable states in r²SCAN+rVV10 as single points on VASP's structures and spins, with its own PAW files and its own energies of the elements. It then searched each for a lower electronic state, with the spin free and the atoms held. The structures, the band edges, any change in a larger supercell and any hydrogen-like estimate are taken from the first calculation, so those aren't checked.", "formation_energy_from_the_elements_in_mid_gap": {"VASP_eV": -4.04, "dft_eV": -4.0, "difference_as_percent": 1.1}, "search_by_charge": {"+1": "It found no state more than 0.05 eV lower."}}}, "HSE06": {"method": {"name": "HSE06 supercell at one k-point, with the atoms relaxed from where r²SCAN+rVV10 left them after a search in PBEsol, and corrected for its size, with r²SCAN+rVV10's changes of energy in a larger supercell of 144 atoms at four k-points, with the 4f electrons of Gd held in the core, as many as Gd³⁺ has", "program": "Our DFT code, after the semilocal runs in VASP 6.6.1, with our own scripts for the search, the relaxations and the size correction", "known_error": "As it's run here, 19 levels of single donors were 0.10 eV from measured ones on average, or 32% of their mean depth. It gave no value for 1 more, which may be the harder ones. The tests of the method as it's run here weren't blind: the calculation, and our rules for which values count, were refined after results on those cases had been seen, though nothing was fitted to them. With an earlier build of VASP, no larger supercell and the atoms held, a blind test missed our pass mark on 20 donors, whose depths were 0.13 eV from measured ones on average (59% of the mean depth). Any level at which the 4f shell of Gd gains or loses an electron is missing, and so is any charge that needs one."}, "values": {"host_band_gap_eV": 1.64, "stable_charges": [1, 0], "further_charges_may_be_stable": true, "transition_levels": [{"charges": "+1/0", "rests_on": "a hydrogen-like model with r²SCAN's band mass", "above_valence_band_eV": 1.61, "below_conduction_band_eV": 0.03, "kind": "shallow donor"}]}}, "DD-RSH-CAM": {"method": {"name": "DD-RSH-CAM supercell at one k-point, with the atoms relaxed from where r²SCAN+rVV10 left them after a search in PBEsol, and corrected for its size, with r²SCAN+rVV10's changes of energy in a larger supercell of 144 atoms at four k-points, with the 4f electrons of Gd held in the core, as many as Gd³⁺ has", "program": "Our DFT code, after the semilocal runs in VASP 6.6.1, with our own scripts for the search, the relaxations and the size correction", "known_error": "As it's run here, 20 levels of single donors were 0.15 eV from measured ones on average, or 50% of their mean depth, and mostly too deep. The tests of the method as it's run here weren't blind: the calculation, and our rules for which values count, were refined after results on those cases had been seen, though nothing was fitted to them. With an earlier build of VASP, no larger supercell and the atoms held, a blind test missed our pass mark on 17 donors, whose depths were 0.19 eV from measured ones on average (79% of the mean depth). Any level at which the 4f shell of Gd gains or loses an electron is missing, and so is any charge that needs one."}, "values": {"host_band_gap_eV": 1.57, "stable_charges": [1, 0], "further_charges_may_be_stable": true, "transition_levels": [{"charges": "+1/0", "rests_on": "a hydrogen-like model with r²SCAN's band mass", "above_valence_band_eV": 1.54, "below_conduction_band_eV": 0.03, "kind": "shallow donor"}]}}}, "agreement": "The functionals r²SCAN+rVV10, HSE06 and DD-RSH-CAM agree that this defect can turn positive (a donor level), and that it is stable at a charge of +1 and 0. A level counts here however deep it is, and needn't dope the crystal. Further charges may be stable in each. The one level that can be compared is (+1/0): r²SCAN+rVV10, HSE06 and DD-RSH-CAM make it shallow by the same hydrogen-like model, and differ by under 1% of the gap. These results aren't independent: the hybrids start from r²SCAN+rVV10's structures and spins, or from each other's, and try no other charge, and r²SCAN+rVV10 takes HSE06's band edges.", "formation_energy_from_the_elements_in_mid_gap": {"about": "The guest comes from its element at 0 K, and any atom that it replaces returns to its own, so no compound limits their chemical potentials. The Fermi level is in the middle of HSE06's gap, and each method has its own lowest charge there. The elements have r²SCAN's structures and magnetic orders in each method, but for weak moments and moves worth under 0.05 eV, and any change that r²SCAN found in a larger supercell is added in each. Unless it's noted otherwise, the r²SCAN and rev-vdW-DF2 values are VASP's, shifted by our DFT code's difference from it on single points in r²SCAN. The HSE06 value comes from the same code and supercells as its levels, with no dispersion forces. The rev-vdW-DF2 value comes from single points in VASP on r²SCAN's structures and spins, at each charge within 0.5 eV of the lowest in r²SCAN. HSE06's and rev-vdW-DF2's formation energies haven't been checked against measurements. The 4f electrons of Gd are held in the core, in the metal too, which may move all these values alike by some tenths of an eV.", "r²SCAN+rVV10": {"program": "VASP, shifted towards our DFT code", "charge": 1, "energy_eV": -4.0}, "HSE06": {"program": "our DFT code", "charge": 1, "energy_eV": -3.94, "by_charge_with_fermi_level_at_valence_band_top_eV": {"+1": -4.75}}, "rev-vdW-DF2": {"program": "VASP, shifted towards our DFT code", "charge": 1, "energy_eV": -3.31}, "agreement": {"on_the_sign": "they agree", "spread_eV": 0.69, "spread_as_percent_of_the_mean_size": 18}}, "explaining_quantities": {"about": "These are for the first supercell, and the charges that came out stable, except those whose energy is only an estimate. Each functional relaxes from the last one's structure, and stops once it's predicted to gain under 8 meV more (16 in r²SCAN, after its first step), so distances may be a few hundredths of an Å off its own minimum, or still the last one's. One k-point can split bonds that should be equal, by as much as 6% for a soft centre in a narrow gap, and so a splitting of that size doesn't show a real distortion. A guest's move off its site may be false too. Orbitals are Kohn–Sham ones at the supercell's one k-point, which misses the band edges, and count from that functional's own valence-band top with no correction for the cell's charge, so they aren't transition levels. The nearest atoms needn't all be bonded.", "host_band_edges_on_r²SCAN+rVV10's_structure_with_the_mean_potentials_aligned": {"r²SCAN+rVV10": {"valence_band_top_eV": 0.0, "conduction_band_bottom_eV": 1.24}, "HSE06": {"valence_band_top_eV": -0.19, "conduction_band_bottom_eV": 1.43}}, "host_static_permittivity_in_r²SCAN_principal_values": [16.8, 17.2, 20.9], "r²SCAN+rVV10": {"moments_and_shares": "within VASP's atomic spheres", "nearest_atoms_of_the_replaced_atom_Å": {"S": [2.44, 2.44, 2.45]}, "by_charge": {"+1": {"nearest_atoms_Å": {"S": [2.77, 2.79, 2.79, 3.0, 3.01, 3.11], "Ge": [3.1, 3.11]}, "guest_off_its_site_Å": 0.51, "largest_move_of_a_host_atom_Å": 0.19, "the_cell's_moment_μB": 0, "highest_filled_orbital": {"eV": -0.26, "percent_on_the_guest": 0}, "lowest_empty_orbital": {"eV": 1.29, "percent_on_the_guest": 6}}}}, "HSE06": {"moments_and_shares": "Hirshfeld's and Voronoi's, in our DFT code", "nearest_atoms_of_the_replaced_atom_Å": {"S": [2.43, 2.44, 2.44]}, "by_charge": {"+1": {"nearest_atoms_Å": {"S": [2.75, 2.78, 2.79, 3.01, 3.02, 3.12], "Ge": [3.13, 3.14]}, "guest_off_its_site_Å": 0.49, "largest_move_of_a_host_atom_Å": 0.19, "the_cell's_moment_μB": 0, "highest_filled_orbital": {"eV": -0.27, "percent_on_the_guest": 0}, "lowest_empty_orbital": {"eV": 1.68, "percent_on_the_guest": 3}}}}, "DD-RSH-CAM": {"moments_and_shares": "Hirshfeld's and Voronoi's, in our DFT code", "nearest_atoms_of_the_replaced_atom_Å": {"S": [2.44, 2.44, 2.45]}, "by_charge": {"+1": {"nearest_atoms_Å": {"S": [2.76, 2.79, 2.79, 3.01, 3.02, 3.12], "Ge": [3.13, 3.14]}, "guest_off_its_site_Å": 0.49, "largest_move_of_a_host_atom_Å": 0.18, "the_cell's_moment_μB": 0, "highest_filled_orbital": {"eV": -0.26, "percent_on_the_guest": 0}, "lowest_empty_orbital": {"eV": 1.63, "percent_on_the_guest": 3}}}}}, "structure": {"host": {"relaxed_in": "r²SCAN+rVV10", "relaxed_by": "our DFT code", "cell": {"a": 5.773, "b": 5.773, "c": 11.269, "alpha": 101.96, "beta": 101.63, "gamma": 101.46}, "sites": [["Ge", "2i", 0.1141, 0.2519, 0.1172], ["Ge", "2i", 0.2436, 0.6238, 0.6297], ["Ge", "2i", 0.2426, 0.8629, 0.371], ["Ge", "2i", 0.3783, 0.2491, 0.8775], ["Se", "2i", 0.299, 0.2985, 0.3499], ["S", "2i", 0.1939, 0.2135, 0.657], ["S", "2i", 0.2077, 0.6946, 0.1495], ["S", "2i", 0.2966, 0.8087, 0.8512]], "starting_structure": "an ordered model of a disordered alloy, made by putting other elements into a structure from the Materials Project or the Crystallography Open Database and relaxing it with the learned potential PET-OMat"}, "defect_in_r²SCAN+rVV10": {"supercell_vectors_Å": [[2.353, -11.303, 0.0], [-11.546, -0.059, -0.001], [-3.515, 2.827, -10.665]], "the_16_nearest_atoms_from_the_guest_by_charge_Å": {"+1": [["S", -0.15, 0.13, -2.77], ["S", 2.71, 0.3, -0.56], ["S", 0.35, -2.71, -0.55], ["S", -2.92, 0.13, -0.7], ["S", -0.67, 2.86, -0.67], ["Ge", -1.83, -0.92, 2.32], ["Ge", 0.54, 1.95, 2.36], ["S", 1.53, -1.26, 2.4], ["S", -1.86, 1.51, 2.6], ["Ge", -2.0, -3.15, -0.31], ["Ge", 2.69, 2.68, -0.32], ["Ge", -0.29, 2.51, -3.1], ["Ge", -2.51, -0.23, -3.11], ["Ge", -3.08, 2.55, -0.35], ["Ge", 3.17, -0.11, -2.91], ["Ge", 0.79, -3.08, -2.91]]}}}, "notes": {"on all the methods": ["Charges from +1 to −1 were calculated, in a supercell of 64 atoms whose images lie 11.5 Å apart. There, at one mean-value k-point, away from Γ, VASP relaxed 37 defect structures with PBEsol, and then, with r²SCAN+rVV10, the best at each charge that the defect held. A relaxation stops, often at its first step in the second functional, once it is predicted to gain under 4 meV more in the first or 8 meV in the second (16 after its first step), and that gain is counted. One that runs out of steps may have up to 50 meV left. The size correction (after Kumagai and Oba) uses a static permittivity of 17 to 21 by axis. Of the structures in PBEsol, 4 began from random distortions on the reported site, at a charge of +1. Where PBEsol left other forms near the best there, the lowest few were relaxed in r²SCAN+rVV10 too. That stage found no clearly lower state that is counted. Each of three sites of Ge had its own search through the charges. The numbers here are for the site Ge4, on which the defect costs least in r²SCAN+rVV10, to within 0.05 eV, at a charge of +1. Of the four sites that Ge has, only three were calculated.", "The 4f electrons of Gd are held in the core, so any band edge, level or trapping that they would bring is left out. At a charge of −1 the extra electrons spread widely from each of the search's usual starting structures that settled in PBEsol, whose conduction band lies too low. So four distorted starting structures were relaxed again at a k-point where that band lies 0.52 eV higher. None gave a settled structure with those electrons localised in the gap. A DX centre isn't ruled out.", "The levels on the other sites are only for information, and are from r²SCAN+rVV10's energies in the first supercell, counted from HSE06's valence-band top. On Ge1 it costs 0.04 eV more in mid-gap, and has (+1/0) shallow, about 0.031 eV from the conduction-band bottom by a hydrogen-like model. On Ge3 it costs 0.16 eV more in mid-gap, and has (+1/0) shallow, about 0.031 eV from the conduction-band bottom by a hydrogen-like model.", "Only the nearest neighbours are listed, so longer bonds may be left out.", "An element's sites are numbered in the order in which the structure lists them.", "Every value leaves out spin–orbit coupling, which in r²SCAN+rVV10 hardly changes the host's gap.", "The host was relaxed with its symmetry kept. On a coarser k-mesh that both codes took, VASP's gap with the supercell's PAW files differs from our DFT code's in HSE06 by +0.005 eV (+0.3%), and in DD-RSH-CAM by +0.045 eV (+2.9%). The conduction-band bottom is set by our DFT code's gap, so depths below it from VASP's cells would change by as much against VASP's own.", "DD-RSH-CAM's share of exact exchange comes from the electronic permittivity in r²SCAN, and wasn't made self-consistent. Fitted to the screening in the random-phase approximation on r²SCAN's bands, its inverse range is 1.26 Å⁻¹.", "The search can still miss a lower structure. In 91 settled defects of a random sample, twelve further random starting structures at each charge that they held lowered the least energy at some Fermi level by over 0.1 eV in 11, in r²SCAN's first supercell. The median of those falls was 0.4 eV (17% of the gap), and the largest 1.9 eV. Counting unstable charges too, 27 of 424 states fell by over 0.1 eV. This record's values include no such further random structures.", "To scale any error here, 0.1 eV is 6.2% of this crystal's gap in HSE06. The tests and other runs of ours that the methods' notes cite mostly used earlier builds of the programs."], "on r²SCAN+rVV10": ["Aligned by the mean electrostatic potential, HSE06's valence-band top lies 0.19 eV below r²SCAN+rVV10's, and its conduction-band bottom 0.19 eV above r²SCAN+rVV10's, whose gap is 1.24 eV with the supercell's settings. Unless it is said below, a deep level stays put while those edges move, so its depth changes by that edge's shift.", "With r²SCAN+rVV10, VASP also relaxed the states that are stable or nearly so in a larger supercell, of 144 atoms whose images lie 15.3 Å apart, and corrected them likewise. That changed their energies by +0.02 eV at +1. In that cell they and the perfect crystal were last relaxed with four k-points in place of one, which by itself changed their energies by up to 0.03 eV. The results include those changes, while the structures are the first cell's. Any other charge takes the change of the nearest one that was repeated. Counting from the valence-band top, the first cell alone gave (+1/0) shallow, about 0.031 eV from the conduction-band bottom by a hydrogen-like model.", "The level (+1/0) is shallow: no deeper state of its electron was found by a search that began in PBEsol, and a hydrogen-like model with a calculated band mass of 0.75 free-electron masses binds it by roughly 0.031 eV.", "At a charge of +1, it has 6 S at 2.77 to 3.11 Å and 2 Ge at 3.10 Å, where Ge had 3 S at 2.44 Å, and lies 0.5 Å off the site.", "The supercell's shape and volume were held, and the strain around this Gd reaches its images, so the formation energies may be too high or too low.", "The formation energies count from the elements at 0 K, and not from a real growth, since a compound that limits that is held out so that predictions can be checked on it. So they don't tell how readily the defect forms, and may be below zero."], "on HSE06": ["Our DFT code then relaxed the perfect cell and two of the defect's structures in HSE06, on the same lattice but without dispersion forces. The perfect cell's atoms moved by up to 0.02 Å, which gained 0.02 eV, and the defect's structures were given the same moves beforehand. The valence-band top and the gap of 1.64 eV are HSE06's by our DFT code for the crystal's own cell, whose atoms were relaxed likewise, but on a k-mesh and with its symmetry kept. That widened the gap by 0.02 eV.", "At each structure's end our DFT code searched for a lower electronic state, with the net spin free. The atoms were held in that search, so it can miss a state that is lower only once they have moved. For the states that count it found none more than 0.03 eV lower.", "With r²SCAN+rVV10, VASP also relaxed the states that are stable or nearly so in a larger supercell, of 144 atoms whose images lie 15.3 Å apart, and corrected them likewise. That changed their energies by +0.02 eV at +1. In that cell they and the perfect crystal were last relaxed with four k-points in place of one, which by itself changed their energies by up to 0.03 eV. HSE06 wasn't run in that cell, and its energies at those charges are given the same changes. Any other charge takes the change of the nearest one that was repeated.", "As the Fermi level rises through the gap, the defect's charge goes from +1 to 0. (+1/0) is shallow: no deeper state of its electron was found, and a hydrogen-like model with a calculated band mass of 0.75 free-electron masses binds it by roughly 0.031 eV. No negative state was found to be stable in the gap.", "Counting from the valence-band top, the study from r²SCAN+rVV10's energies, in HSE06's gap of 1.62 eV on r²SCAN's structure, has (+1/0) shallow, about 0.031 eV from the conduction-band bottom by a hydrogen-like model.", "At a charge of +1, it has 6 S at 2.75 to 3.12 Å and 2 Ge at 3.13 Å, where Ge had 3 S at 2.43 Å, and lies 0.5 Å off the site.", "In HSE06 some of the charge is in a band at a charge of 0, so that state is left out.", "The defect's own relaxation in HSE06 gained 0.01 eV at +1.", "These further numbers aren't settled. A state at a charge of 0 isn't counted, since some of the charge is in a band. If it is counted, then by HSE06's own states, at +1 and 0, (+1/0) lies 0.16 eV below the conduction-band bottom. The energy of so spread an electron depends on the cell. At its one k-point, the perfect crystal's lowest empty level lies 0.12 eV above the conduction-band bottom, and the electron gains up to 0.09 eV by exchange with itself.", "A shallow level's depth isn't the hybrid's own, since the model takes the mass and permittivity that the study in r²SCAN used."], "on DD-RSH-CAM": ["Our DFT code then relaxed the perfect cell and two of the defect's structures in DD-RSH-CAM, on the same lattice but without dispersion forces. The perfect cell's atoms moved by up to 0.01 Å, which gained 0.01 eV, and the defect's structures were given the same moves beforehand. The valence-band top and the gap of 1.57 eV are DD-RSH-CAM's by our DFT code for the crystal's own cell, whose atoms were relaxed likewise, but on a k-mesh and with its symmetry kept. That widened the gap by 0.01 eV. DD-RSH-CAM's share of exact exchange falls from 100% at short range to 9% at long range, which is the inverse of the crystal's electronic permittivity, and is half way between at 0.4 Å.", "At each structure's end our DFT code searched for a lower electronic state, with the net spin free. The atoms were held in that search, so it can miss a state that is lower only once they have moved. For the states that count it found none more than 0.03 eV lower.", "With r²SCAN+rVV10, VASP also relaxed the states that are stable or nearly so in a larger supercell, of 144 atoms whose images lie 15.3 Å apart, and corrected them likewise. That changed their energies by +0.02 eV at +1. In that cell they and the perfect crystal were last relaxed with four k-points in place of one, which by itself changed their energies by up to 0.03 eV. DD-RSH-CAM wasn't run in that cell, and its energies at those charges are given the same changes. Any other charge takes the change of the nearest one that was repeated.", "As the Fermi level rises through the gap, the defect's charge goes from +1 to 0. (+1/0) is shallow: no deeper state of its electron was found, and a hydrogen-like model with a calculated band mass of 0.75 free-electron masses binds it by roughly 0.031 eV. No negative state was found to be stable in the gap.", "Counting from the valence-band top, the study from r²SCAN+rVV10's energies, in HSE06's gap of 1.6 eV, has (+1/0) shallow, about 0.031 eV from the conduction-band bottom by a hydrogen-like model.", "At a charge of +1, it has 6 S at 2.76 to 3.12 Å and 2 Ge at 3.14 Å, where Ge had 3 S at 2.44 Å, and lies 0.5 Å off the site.", "In DD-RSH-CAM some of the charge is in a band at a charge of 0, so that state is left out.", "The defect's own relaxation in DD-RSH-CAM gained 0.02 eV at +1.", "These further numbers aren't settled. A state at a charge of 0 isn't counted, since some of the charge is in a band. If it is counted, then by DD-RSH-CAM's own states, at +1 and 0, (+1/0) lies 0.20 eV below the conduction-band bottom. The energy of so spread an electron depends on the cell. At its one k-point, the perfect crystal's lowest empty level lies 0.13 eV above the conduction-band bottom, and the electron gains up to 0.15 eV by exchange with itself.", "A shallow level's depth isn't the hybrid's own, since the model takes the mass and permittivity that the study in r²SCAN used."]}, "run_times": ["HSE06 single point, with a search for lower states, in our DFT code (64 atoms): 321 s on 8 vCPUs (AMD EPYC).", "HSE06 relaxation, with a search for lower states, in our DFT code, 3 runs (64 atoms): 486 to 856 s each on 8 vCPUs (AMD EPYC, Intel Xeon).", "HSE06 band edges of the host in our DFT code, 2 runs (16 atoms): 69 to 103 s each on 16 vCPUs (Intel Xeon).", "HSE06 relaxation of the host's own cell in our DFT code (16 atoms): 64 s on 8 vCPUs (Intel Xeon).", "DD-RSH-CAM single point, with a search for lower states, in our DFT code (64 atoms): 374 s on 8 vCPUs (AMD EPYC).", "DD-RSH-CAM relaxation, with a search for lower states, in our DFT code, 3 runs (64 atoms): 445 to 1,759 s each on 8 vCPUs (AMD EPYC, Intel Xeon).", "DD-RSH-CAM band edges of the host in our DFT code, 2 runs (16 atoms): 73 to 113 s each on 16 vCPUs (Intel Xeon).", "DD-RSH-CAM relaxation of the host's own cell in our DFT code (16 atoms): 215 s on 8 vCPUs (Intel Xeon).", "HSE06 single point of a reference in our DFT code, 2 runs (2 atoms): 19 to 37 s each on 8 vCPUs (AMD EPYC).", "r²SCAN+rVV10 single point, with a search for lower states, in our DFT code, 2 runs (64 atoms): 52 to 93 s each on 8 vCPUs (AMD EPYC, Intel Xeon).", "r²SCAN+rVV10 single point of a reference in our DFT code, 2 runs (2 atoms): 6 s each on 8 vCPUs (AMD EPYC, Intel Xeon)."]}